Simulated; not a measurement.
{"formula": "Cs4As2S5", "space_group": "Cm", "property": "refractive index and optical absorption", "method": {"name": "r²SCAN+rVV10 by independent particles, moved to HSE06's gap, without excitons, local fields, phonons or spin–orbit coupling", "program": "dft", "known_error": "In our tests on 54 crystals with direct gaps over 1.2 eV, it missed the refractive index measured below the gap by 3% on average, while Abbe numbers were about a quarter too high, and absorption near the edge was often only half the measured."}, "notes": ["Local fields, which are strong in a molecule or a molecular ion, would lower the index most along its bonds, and can halve the birefringence.", "The onsets share the error of HSE06's gap. In our tests on 150 semiconductors to which it gave 1 to 4 eV, HSE06 missed the measured gap by 0.3 eV on average, and was up to about 1 eV too narrow in ionic ones.", "Coordinates of k are in the reciprocal axes of the conventional cell.", "The remaining notes are on the crystal's structure and ground state.", "The gap in r²SCAN+rVV10 is typically 20 to 30% too narrow, by our tests."], "structure": {"cell": {"a": 11.428, "b": 7.902, "c": 9.361, "beta": 104.97}, "sites": [["Cs", "2a", 0, 0, 0], ["Cs", "2a", 0.1503, 0, 0.578], ["Cs", "2a", 0.3838, 0, 0.32], ["Cs", "2a", 0.7125, 0, 0.6176], ["As", "2a", 0.472, 0, 0.8481], ["As", "2a", 0.7272, 0, 0.2199], ["S", "2a", 0.6814, 0, 0.9643], ["S", "4b", 0.1323, 0.2766, 0.2789], ["S", "4b", 0.4551, 0.2168, 0.6934]], "relaxed_in": "r²SCAN+rVV10", "starting_structure": "a calculated one from the Alexandria database"}, "values": {"refractive_index_at_long_wavelengths": 1.98, "electronic_permittivity": 3.91, "refractive_index_at_589_nm": 2.07, "refractive_index_at_589_nm_by_polarisation": {"at 10° from a": 1.94, "along b": 2.12, "nearly perpendicular to the ab plane": 2.15}, "birefringence_at_long_wavelengths": 0.148, "birefringence_at_589_nm": 0.206, "abbe_number": 12, "onset_of_direct_absorption_at_1_per_μm_eV": 3.13, "onset_above_band_gap_eV": 0.12, "onset_of_direct_absorption_at_10_per_μm_eV": 3.36, "direct_absorption_at_589_nm_per_μm": 0, "efficiency_of_an_ideal_solar_cell_0.5_μm_thick_by_direct_absorption_percent": 3.1}, "ground_state": {"method": "r²SCAN+rVV10", "program": "dft", "energy_above_hull_meV_per_atom": 40, "magnetic_order": "none"}, "notes_on_the_results": {"notes": ["Every transition is moved up by 0.64 eV, which makes the least direct gap 3.12 eV, as in HSE06. The band gap in HSE06 is 3.01 eV, and without phonons nothing is absorbed between the two.", "The transition across r²SCAN+rVV10's least direct gap, at a point near k = (0.68, 0, 0.34), is weak: its Kane energy 2|p|²/m is 0.21 eV, as a mean over polarisations. The first transition at that point whose mean Kane energy is 1 eV or more lies 2.36 eV higher.", "Some polarisation reaches 1 per μm at 3.12 eV, and at 3.35 eV all of them do, a spread of 0.23 eV. The first polarisation lies at 26° from c and the last at 14° from a, 87° apart.", "Up to 10 eV, the mean ε₂, smoothed by 0.1 eV, has peaks of 1.6 at 3.4 eV, 3.3 at 4.6 eV, 3.6 at 5.8 eV and 6.2 at 7.9 eV.", "Sunlight (AM1.5G) offers 1.8 mA/cm² above the band gap of 3.01 eV, of which a film 500 nm thick on a mirror, with no reflection at its front, absorbs 1.2 by direct transitions. With only the radiative loss of a perfect absorber with that gap, a film's efficiency would be 3.1%."]}, "run_times": {"this_property": ["HSE06 single point with band energies (11 atoms, 30 k-points, bands at 5 k-points): 26 s on 16 vCPUs (AMD EPYC).", "r²SCAN+rVV10 single point with independent-particle optics (11 atoms, 48 k-points, 118 bands, k·p interpolation between the k-points): 99 s on 4 vCPUs (Intel Xeon).", "r²SCAN+rVV10 single point with independent-particle optics (11 atoms, 48 k-points, 1 k-point for the optics, 24 empty bands): 69 s on 4 vCPUs (Intel Xeon).", "Together these used 18 vCPU-minutes."]}}